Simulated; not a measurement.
{"formula": "Cs3RbTh2Te6", "space_group": "C2/m", "property": "electric field gradients and quadrupole couplings", "method": {"name": "r²SCAN+rVV10", "program": "dft", "known_error": "In our tests on 74 crystals, 83 quadrupole couplings of various elements lay typically 10% from the measured ones, and within 25% four times in five, though small ones can be far off."}, "notes": ["The gradients are for atoms at rest. Vzz is the tensor's principal value of largest size. A coupling is the size of eQVzz/h, for the isotope's tabulated quadrupole moment Q (Stone, IAEA, INDC(NDS)-0833, 2021). A site's number counts its element's sites in the structure's order.", "Spin–orbit coupling is left out, which can move the gradients at and beside Th and Te. In our tests it moved some heavy elements' by next to nothing, and Bi's in Bi₂Se₃ by over half.", "We haven't compared a gradient at Th with measurement, so the known error doesn't cover it.", "The remaining notes are on the crystal's structure and ground state.", "The gap in r²SCAN+rVV10 is typically 20 to 30% too narrow, by our tests.", "With spin–orbit coupling a gap in r²SCAN+rVV10 is usually too narrow, so it needn't be nearer the real one than the gap without."], "caution": "Some of these results are doubtful; see the notes after them.", "structure": {"cell": {"a": 22.351, "b": 4.712, "c": 10.574, "beta": 107.67}, "sites": [["Cs", "2a", 0, 0, 0], ["Cs", "4i", 0.3475, 0, 0.6694], ["Rb", "2c", 0, 0, 0.5], ["Th", "4i", 0.3325, 0, 0.1675], ["Te", "4i", 0.1749, 0, 0.6388], ["Te", "4i", 0.1801, 0, 0.0487], ["Te", "4i", 0.4717, 0, 0.2397]], "relaxed_in": "r²SCAN+rVV10", "starting_structure": "a calculated one from the Alexandria database"}, "values": {"sites": {"Cs1": {"Vzz_1e21_V_per_m2": 11.5, "asymmetry": 0.88, "isotope": "133Cs", "quadrupole_coupling_size_MHz": 0.955, "highest_NQR_line_MHz": 0.188}, "Cs2": {"Vzz_1e21_V_per_m2": 6.87, "asymmetry": 0.92, "isotope": "133Cs", "quadrupole_coupling_size_MHz": 0.57, "highest_NQR_line_MHz": 0.111}, "Rb": {"Vzz_1e21_V_per_m2": 4.14, "asymmetry": 0.74, "Vzz_axis": "at 80° to its shortest bond (to Te)", "isotope": "87Rb", "quadrupole_coupling_size_MHz": 13.4, "highest_NQR_line_MHz": 7.25}, "Th": {"Vzz_1e21_V_per_m2": -12.2, "asymmetry": 0.8, "isotope": "229Th", "quadrupole_coupling_size_MHz": 915, "highest_NQR_line_MHz": 250}, "Te1": {"Vzz_1e21_V_per_m2": -6.07, "asymmetry": 0.31}, "Te2": {"Vzz_1e21_V_per_m2": -3.37, "asymmetry": 0.48}, "Te3": {"Vzz_1e21_V_per_m2": 3.89, "asymmetry": 0.13}}}, "ground_state": {"method": "r²SCAN+rVV10", "program": "dft", "energy_above_hull_meV_per_atom": 16, "magnetic_order": "none"}, "notes_on_the_results": {"notes": ["Where the asymmetry is near 1, Vzz's sign and axis say little."]}, "run_times": {"this_property": ["r²SCAN+rVV10 single point with electric field gradients (12 atoms, 80 k-points): 22 s on 16 vCPUs (Intel Xeon)."]}}